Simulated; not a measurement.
{"formula": "MnSiPO", "space_group": "Pmc2_1", "property": "dielectric response", "method": {"name": "PBEsol+U (U = 3.9 eV on Mn) perturbation theory, at 0 K", "program": "dft", "known_error": "In our tests of PBEsol on magnetic insulators, nearly all with a U, the electronic permittivity was typically 17% above the measured one (17 crystals, whose mean errors ran from 5 to 40%), and the static one typically 15% off, mostly too high, and at worst by about 43% (19, many measured at room temperature)."}, "notes": ["The remaining notes are on the crystal's structure and ground state.", "The crystal's relaxation began in space group Pmc2_1 with 8 atoms in the primitive cell, and didn't keep that symmetry.", "r²SCAN can choose the wrong magnetic order, or give one to a crystal that really has none."], "caution": "The crystal's structure or ground state is in some doubt; see the notes after the results.", "values": {"static_permittivity": null, "electronic_permittivity": null, "ionic_permittivity": null, "refractive_index": null, "principal_refractive_indices": null, "birefringence": null, "reflectance_below_the_gap": null, "electronic_polarisability_Å3_per_formula_unit": null, "static_permittivity_tensor": null, "electronic_permittivity_tensor": null, "born_charges_e": null, "infrared_active_frequencies_cm-1": null, "permittivity_that_each_adds": null, "other_optical_frequencies_cm-1": null, "highest_polar_longitudinal_frequency_cm-1": null}, "structure": {"cell": {"a": 7.166, "b": 7.997, "c": 4.576}, "sites": [["Mn", "4c", 0.1845, 0.0921, 0.9958], ["Si", "2a", 0, 0.3748, 0.4109], ["Si", "2b", 0.5, 0.378, 0.4162], ["P", "4c", 0.2513, 0.2144, 0.4984], ["O", "2a", 0, 0.4416, 0.073], ["O", "2b", 0.5, 0.4377, 0.0746]], "relaxed_in": "r²SCAN", "starting_structure": "a calculated one from the Open Quantum Materials Database"}, "ground_state": {"method": "r²SCAN", "program": "dft", "energy_above_hull_meV_per_atom": 342, "magnetic_order": "antiferromagnetic"}, "notes_on_the_results": {"notes": ["No permittivity is given. In r²SCAN the gap is under 0.3 eV, so the crystal was relaxed again in PBEsol+U, with a U of 3.9 eV on Mn. These results are for that crystal, and the structure that is given is the one from which it began. The new cell is 2.9% larger. In PBEsol+U the crystal has no gap, so it screens a steady field completely.", "The remaining notes are on the crystal's structure and ground state.", "Against the structure on which the magnetic orders were first compared, the lowest one's relaxation strains the crystal by up to 2.9% and shifts atoms by up to 0.46 Å.", "Without a U, the gap in r²SCAN of a compound with moments on an open d shell can be several times too narrow."]}, "run_times": {"this_property": ["r²SCAN+U single point, 4 runs (32 atoms, spin-polarised): from 21 s (3×3×3 k-mesh) to 2.2 min (128 k-points) on 16 vCPUs, summing to 3.7 min.", "r²SCAN+U search for the lowest filling of the orbitals (32 atoms, 6 k-points, spin-polarised, light settings): 82 s on 4 vCPUs (Intel Xeon).", "r²SCAN+U relaxation (32 atoms, 32 k-points, spin-polarised, 7 steps): 32 s on 16 vCPUs (AMD EPYC).", "PBEsol+U single point, 4 runs (spin-polarised): from 6 s (32 atoms, 3×3×3 k-mesh) to 2.0 min (32 atoms, 180 k-points) on 16 vCPUs, summing to 3.2 min.", "PBEsol+U search for the lowest filling of the orbitals (32 atoms, 6 k-points, spin-polarised, light settings): 1.9 min on 4 vCPUs (Intel Xeon).", "PBEsol+U relaxation, 2 runs (32 atoms, spin-polarised): 45 s (72 k-points, 2 steps) and 87 s (32 k-points, 7 steps) on 16 vCPUs (Intel Xeon).", "PBEsol+U single point with band energies, 2 runs (16 atoms, 320 k-points, spin-polarised): 30 s (bands at 256 k-points) and 60 s (bands at 35 k-points) on 16 vCPUs.", "Together these used 3.2 vCPU-hours."]}}